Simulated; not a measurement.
{"formula": "Rb6PuO6", "space_group": "R-3", "property": "magnetic ordering temperature, exchange couplings and magnons", "method": {"name": "r²SCAN+U (U = 1 eV on Pu) fit to collinear orders' energies, with a classical Monte Carlo", "program": "The DFT code and UppASD 6.0.2", "known_error": "Our tests had too few crystals with such spins to give its error."}, "notes": ["These values belong to the calculated collinear order, which may well not be the real one, and another order would have others.", "The couplings are from the energies of collinear orders, with the relaxed crystal held. 6 runs were made, in cells of up to 26 atoms. The k-meshes have 24 to 27 points.", "The Curie–Weiss temperature is much rougher than an ordering temperature, and can have the wrong sign where couplings compete.", "With the same couplings, quantum spins S would have mean-field and Curie–Weiss temperatures (S + 1)/S times as large as these classical ones.", "With a U the couplings and magnons may still be too strong. Classical spins order too low, which can hide that in the temperature.", "The remaining notes are on the crystal's structure and ground state.", "With spin–orbit coupling a gap in r²SCAN+U is usually too narrow, so it needn't be nearer the real one than the gap without.", "r²SCAN+U can choose the wrong magnetic order, or give one to a crystal that really has none."], "caution": "The crystal's structure or ground state is in some doubt; see the notes after the results.", "structure": {"cell": {"a": 10.458, "c": 8.868}, "sites": [["Rb", "18f", 0.0474, 0.255, 0.6665], ["Pu", "3a", 0, 0, 0], ["O", "18f", 0.0341, 0.1781, 0.1382]], "relaxed_in": "r²SCAN+U (U = 1 eV on Pu)", "starting_structure": "a guess, made by putting other elements into another crystal's structure, and relaxing or resizing it with learned potentials"}, "values": {"curie_temperature_K": null}, "ground_state": {"method": "r²SCAN+U", "program": "dft", "energy_above_hull_meV_per_atom": 0, "magnetic_order": "ferromagnetic", "kind_of_order_is_decided_in_this_method": false}, "notes_on_the_results": {"notes": ["Because of the f moments of Pu, none of the figures below is given as a value.", "They are fitted to E = −Σ J e·e over pairs of unit vectors, so a positive J favours parallel spins. There are 3 couplings, out to 8.9 Å, which take in those of longer bonds. They have as many terms as there are energies, so nothing tests the fit. The spins are Pu 2.0 μB, by the orders' net moments. Spin–orbit coupling is left out, and the functional describes the f moments of Pu badly, so what follows may be far from the truth.", "The chief couplings in meV, each with the first atom's number of such neighbours: Pu–Pu +0.07 (6 at 6.72 Å), +0.01 (6 at 8.45 Å), 0.00 (2 at 8.87 Å).", "All of one atom's couplings add up to: Pu +0.51 meV.", "In the model this order is stable against every small turn, so no spiral, canting or other order lies lower.", "In a classical Monte Carlo (UppASD) it orders at 1.5 K, against 2.0 K in mean field. The Curie–Weiss temperature is +2.0 K for these classical spins.", "Magnons, by UppASD's linear spin-wave theory without anisotropy: their band is 0.87 meV wide, and the stiffness D of ħω = Dq² is 4.2 meV Å², the geometric mean of three principal values that run from 3.3 to 4.7. That is an exchange stiffness A of 0.01 pJ/m.", "The remaining notes are on the crystal's structure and ground state.", "The ground state's moments on plutonium are the spins alone, without the orbital moments that spin–orbit coupling brings. The real moments on plutonium, and their order, may be quite different, or they may vanish.", "The magnetic order is undecided, since the lowest states are too close to rank with confidence."]}, "run_times": {"this_property": ["r²SCAN+U single point, 6 runs (26 atoms, spin-polarised): from 22 s (3×3×3 k-mesh) to 57 s (24 k-points) on 16 vCPUs (Intel Xeon), summing to 3.6 min.", "UppASD, classical Heisenberg Monte Carlo temperature scan with the model's ground state and spin waves (1 spin and 7 couplings per cell, supercells of some thousands of spins): 23 s on 16 vCPUs (AMD EPYC).", "Together these used 63 vCPU-minutes."]}}